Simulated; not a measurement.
{"formula": "Na2BeH4", "space_group": "Pnma", "property": "electric field gradients and quadrupole couplings", "method": {"name": "r²SCAN", "program": "dft", "known_error": "In our tests on 74 crystals, 83 quadrupole couplings of various elements lay typically 10% from the measured ones, and within 25% four times in five, though small ones can be far off."}, "notes": ["The gradients are for atoms at rest. Vzz is the tensor's principal value of largest size. A coupling is the size of eQVzz/h, for the isotope's tabulated quadrupole moment Q (Stone, IAEA, INDC(NDS)-0833, 2021). A site's number counts its element's sites in the structure's order.", "Our tests had no ²H.", "The remaining notes are on the crystal's structure and ground state.", "The gap in r²SCAN is typically 20 to 30% too narrow, by our tests."], "structure": {"cell": {"a": 6.539, "b": 5.021, "c": 8.847}, "sites": [["Na", "4c", 0.0134, 0.25, 0.1855], ["Na", "4c", 0.3443, 0.25, 0.91], ["Be", "4c", 0.2694, 0.25, 0.5784], ["H", "4c", 0.1957, 0.25, 0.4246], ["H", "4c", 0.4868, 0.25, 0.5848], ["H", "8d", 0.1888, 0.0177, 0.6515]], "relaxed_in": "r²SCAN", "starting_structure": "a guess, made by putting other elements into another crystal's structure, and relaxing or resizing it with learned potentials"}, "values": {"sites": {"Na1": {"Vzz_1e21_V_per_m2": -0.39, "asymmetry": 0.64, "Vzz_axis": "towards a neighbouring H", "isotope": "23Na", "quadrupole_coupling_size_MHz": 0.99, "highest_NQR_line_MHz": 0.528}, "Na2": {"Vzz_1e21_V_per_m2": 0.31, "asymmetry": 0.21, "Vzz_axis": "along c", "isotope": "23Na", "quadrupole_coupling_size_MHz": 0.779, "highest_NQR_line_MHz": 0.392}, "Be": {"Vzz_1e21_V_per_m2": -0.082, "asymmetry": 0.74, "isotope": "9Be", "quadrupole_coupling_size_MHz": 0.105, "highest_NQR_line_MHz": 0.057}, "H1": {"Vzz_1e21_V_per_m2": 0.83, "asymmetry": 0.04, "isotope": "2H", "quadrupole_coupling_size_MHz": 0.057, "highest_NQR_line_MHz": 0.043}, "H2": {"Vzz_1e21_V_per_m2": 0.96, "asymmetry": 0.05, "isotope": "2H", "quadrupole_coupling_size_MHz": 0.066, "highest_NQR_line_MHz": 0.051}, "H3": {"Vzz_1e21_V_per_m2": 0.87, "asymmetry": 0.07, "isotope": "2H", "quadrupole_coupling_size_MHz": 0.06, "highest_NQR_line_MHz": 0.046}}}, "ground_state": {"method": "r²SCAN", "program": "dft", "energy_above_hull_meV_per_atom": 0, "magnetic_order": "none"}, "run_times": {"this_property": ["r²SCAN single point with electric field gradients (28 atoms, 120 k-points): 6 s on 16 vCPUs (Intel Xeon)."]}}